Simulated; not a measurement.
{"formula": "CoB4O7", "space_group": "Cmcm", "property": "lattice thermal conductivity", "of": {"temperature_K": 300}, "method": {"name": "the phonons' Boltzmann equation with three-phonon, four-phonon and isotope scattering but none by spins, and wave-like tunnelling between branches, on forces from r²SCAN+U", "program": "The DFT code, phono3py 4.13 and FourPhonon 1.3, with our own scripts for the force constants", "known_error": "In our test of r²SCAN near 300 K on 44 crystals that are bonded in three dimensions, it lay typically 13% above single crystals' measured values and 50% above polycrystals', and one in ten was off by a factor of 2. None of those was a metal or a magnet, or held hydrogen."}, "notes": ["The crystal is taken as perfectly ordered, and any mixing of its elements on one kind of site, as in a solid solution, would usually lower the conductivity, and greatly if their masses differ widely.", "The conductivity is a mean over directions, for the perfect lattice as it is at 0 K, whether or not that survives to this temperature.", "The force constants were fitted to the forces in 30 randomly displaced supercells, with Born charges found by perturbation theory with PBEsol+U, on the crystal as relaxed in that, with a U of 3.32 eV on Co.", "The strongest bonds set the cubic forces' share, which says little of a loosely held atom.", "The carriers' medians are weighted by the heat that each mode carries, and that of the free path needn't be the product of the other two. These medians follow whichever modes still carry the heat, so more scattering can raise them.", "Branches are counted from the lowest at each wavevector.", "The phonons' mesh has 294 wavevectors, and a listed mode's share of the heat is that of all its equivalent wavevectors together. The modes nearest Γ also stand for the longer waves that the mesh misses, so their shares, and those of the lowest frequencies, depend on the mesh.", "Tunnelling between branches is in the conductivity, and is left out of the shares of the heat and of the medians.", "The grains' walls are taken to scatter every phonon. The values by axis within one grain have the bulk crystal's tunnelling.", "An element's sites are numbered in the order in which the structure lists them.", "The heat capacity and the diffusivity too are the vibrations' alone.", "Wavevectors q are in the reciprocal axes of the conventional cell.", "The remaining notes are on the crystal's structure and ground state.", "A real form can lie above another if it is made at high pressure or temperature. DFT can also misrank two forms, as r²SCAN puts rutile above anatase, and hcp Co above bcc.", "In our tests on oxides, the gap in r²SCAN with a U missed measured ones by 0.5 eV on average, and was about as often too wide as too narrow.", "r²SCAN+U can choose the wrong magnetic order, or give one to a crystal that really has none."], "structure": {"cell": {"a": 10.859, "b": 6.474, "c": 5.174}, "sites": [["Co", "4c", 0, 0.2421, 0.25], ["B", "8e", 0.2966, 0, 0], ["B", "8g", 0.1172, 0.808, 0.25], ["O", "4c", 0, 0.9208, 0.25], ["O", "8g", 0.22, 0.9756, 0.25], ["O", "16h", 0.1287, 0.3172, 0.5225]], "relaxed_in": "r²SCAN+U (U = 2.3 eV on Co)", "starting_structure": "a calculated one from the Materials Project"}, "values": {"conductivity_W_per_m_K": 22, "conductivity_by_axis_W_per_m_K": {"a": 20, "b": 22, "c": 24}, "isotopically_pure_conductivity_W_per_m_K": 22, "conductivity_in_100_nm_grains_W_per_m_K": 11, "conductivity_by_axis_within_one_100_nm_grain_W_per_m_K": {"a": 9.8, "b": 9.9, "c": 14}, "frequency_below_which_heat_is_carried_in_100_nm_grains_cm-1": {"50%": 144, "90%": 494}, "percent_of_heat_by_the_lowest_three_branches_in_100_nm_grains": 57, "lattice_thermal_diffusivity_mm2_per_s": 8.0, "isochoric_heat_capacity_MJ_per_m3_K": 2.75, "heat_carriers": {"median_free_path_nm": 110, "median_speed_km_per_s": 5.3, "median_lifetime_ps": 18, "percent_of_heat_capacity_that_carries_half_the_heat": 0.57}, "frequency_below_which_heat_is_carried_cm-1": {"50%": 109, "90%": 316}, "percent_of_heat_by_frequency_cm-1": {"0 to 50": 8, "50 to 100": 38, "100 to 150": 28, "150 to 200": 6, "200 to 250": 4, "250 to 300": 4, "300 to 350": 2, "350 to 400": 2, "400 to 450": 1, "450 to 500": 1, "over 500": 5}, "percent_of_heat_by_branch": {"1": 32, "2": 23, "3": 22, "4": 2, "5": 0, "6": 0, "7 to 72": 20}, "modes_that_carry_the_most_heat": [{"branch": 3, "at": "q = (1/3, 0, 0)", "equivalent_wavevectors": 2, "frequency_cm-1": 110, "speed_km_per_s": 10, "lifetime_ps": 29, "percent_of_heat": 4.5}, {"branch": 2, "at": "q = (0, 1/7, 0)", "equivalent_wavevectors": 2, "frequency_cm-1": 44, "speed_km_per_s": 5.8, "lifetime_ps": 120, "percent_of_heat": 4.1}, {"branch": 1, "at": "q = (1/3, 1/7, 0)", "equivalent_wavevectors": 4, "frequency_cm-1": 70, "speed_km_per_s": 5.4, "lifetime_ps": 58, "percent_of_heat": 4.1}, {"branch": 3, "at": "q = (0, 1/7, 0)", "equivalent_wavevectors": 2, "frequency_cm-1": 69, "speed_km_per_s": 9.2, "lifetime_ps": 48, "percent_of_heat": 4.0}, {"branch": 1, "at": "q = (0, 1/7, 0)", "equivalent_wavevectors": 2, "frequency_cm-1": 40, "speed_km_per_s": 5.5, "lifetime_ps": 130, "percent_of_heat": 3.8}, {"branch": 3, "at": "q = (1/3, 1/7, 0)", "equivalent_wavevectors": 4, "frequency_cm-1": 126, "speed_km_per_s": 9.1, "lifetime_ps": 18, "percent_of_heat": 3.5}, {"branch": 1, "at": "q = (0, 0, 1/7)", "equivalent_wavevectors": 2, "frequency_cm-1": 55, "speed_km_per_s": 5.8, "lifetime_ps": 73, "percent_of_heat": 3.4}, {"branch": 2, "at": "q = (0, 1/7, 1/7)", "equivalent_wavevectors": 4, "frequency_cm-1": 69, "speed_km_per_s": 5.6, "lifetime_ps": 46, "percent_of_heat": 3.2}], "heat_capacity_weighted_anharmonic_linewidth_percent_of_frequency": 0.85, "cubic_forces_at_classical_thermal_displacements_percent_of_harmonic": 10, "four_phonon_percent_of_heat_carrying_phonons_scattering": 4, "tunnelling_percent_of_conductivity": 3}, "ground_state": {"method": "r²SCAN+U", "program": "dft", "energy_above_hull_meV_per_atom": 24, "magnetic_order": "antiferromagnetic"}, "notes_on_the_results": {"notes": ["The forces are those of the antiferromagnetic state that was calculated, at 0 K. Its spins or orbitals then have less symmetry than the crystal, so the fit averages the force constants over their domains, and misses the harmonic forces by 0.4%. Heat that the spins carry is left out, and so is their scattering of phonons. That scattering would lower the lattice's part, above all where the spins are disordered. In our test at 300 K, MnF₂, MnO and MnTe, and NiO and Fe₂O₃ with a U, came out at 0.7 to 1.4 times their measured conductivities, but Cr₂O₃ at 3.4 times.", "The conductivity would be 4% higher without four-phonon scattering, and 1% lower in the relaxation-time approximation.", "Our own correction for the longest sound waves, which phono3py's mesh samples poorly, gives 19% of the conductivity.", "Tunnelling isn't calculated again for the mean values without four-phonon scattering, with one isotope of each element and in grains, but is held at 0.57 W/(m K).", "By the fitted force constants, the lowest optical mode at Γ is 149 cm⁻¹, moving the atoms mostly along c, with 87% of its kinetic energy on Co; and the lowest mode of the waves that double the cell, at q = (1/2, 1/2, 0), is 126 cm⁻¹, moving the atoms mostly along c, with 66% of its kinetic energy on Co and 24% on O (20% on O3).", "A separate calculation of its harmonic spectrum, by frozen waves, found no imaginary mode at its own wavevectors.", "The remaining notes are on the crystal's structure and ground state.", "The crystal lies 24 meV per atom above another structure of this formula, one from the Materials Project in space group Pbca."]}, "run_times": {"this_property": ["Drawing of randomly displaced supercells: 4 s on 4 vCPUs (Intel Xeon).", "r²SCAN+U single point, 34 runs (spin-polarised): from 29 s (144 atoms, 2 k-points) to 5.3 min (240 atoms, 6 k-points) on 16 vCPUs, summing to 54 min.", "PBEsol+U single point, 3 runs (48 atoms, spin-polarised): from 11 s (32 k-points) to 22 s (108 k-points) on 16 vCPUs (AMD EPYC), summing to 45 s.", "PBEsol+U search for the lowest filling of the orbitals (48 atoms, 12 k-points, spin-polarised, light settings): 99 s on 4 vCPUs (AMD EPYC).", "PBEsol+U relaxation (48 atoms, 32 k-points, spin-polarised, 6 steps): 21 s on 16 vCPUs (AMD EPYC).", "PBEsol+U single point with band energies, 3 runs (48 atoms, 108 k-points, spin-polarised): from 21 s (bands at 10 k-points) to 50 s (bands at 74 k-points) on 16 vCPUs (AMD EPYC), summing to 1.7 min.", "PBEsol+U DFPT permittivity and Born charges with their ground state (48 atoms, 30 k-points, spin-polarised): 7.7 min on 16 vCPUs (AMD EPYC).", "phono3py and FourPhonon, phonon Boltzmann transport with three-phonon scattering and randomly sampled four-phonon processes, after a fit of force constants to given forces (24 atoms, 294 three-phonon q-points): 5.1 min on 16 vCPUs (AMD EPYC).", "Together these used 19 vCPU-hours."]}}